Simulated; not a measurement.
{"material": "amorphous Si₉₃H₇ at 2.303 g/cm³", "family": "covalent amorphous films", "design": {"base": "Si", "second": "H", "second_percent": 7, "third": null, "third_percent": 0, "fourth": null, "fourth_percent": 0, "packing": 100}, "nominal_atomic_percent": {"H": 7.0, "Si": 93.0}, "method": "One cell of this glass, which learned potentials quenched from the melt and DFT then relaxed. One cell's values scatter about the glass's. Springs hindered gas molecules from forming while it was hot, and where there is Si they also hinder any O from bonding to C or H. The density is an input. So fast a quench leaves far more dangling bonds than a real film has, and the composition may really crystallise or unmix. VASP then calculated the cells in r²SCAN+rVV10 at one k-point, without spin. A cell counts as relaxed if no force is over 0.15 eV/Å. A learned potential proposes how the ions follow a strain or a field, and directions in which it slides are pinned. That can leave one cell's modulus a fifth too high. The moduli are Voigt's averages, an upper bound. Neighbours are counted within 0.4 Å of the sum of their covalent radii but not across four-membered rings, and their means are over the atoms other than hydrogen. The mean bond length averages each kind of bond's median, and leaves out bonds to hydrogen. The formation energy is from the elements' crystals and molecules, whose runs had their own cutoff and k-meshes, with no correction. The electrons' responses are plain r²SCAN's. The spectrum is of independent electrons on a finer mesh, with the empty bands raised by HSE06's shift. The index is at 633 nm, from ε∞ in a finite field, with that spectrum's dispersion. A defect's absorption can pull a cell's index below √ε∞.", "check_against_measurements": {"summary": "Against measurements on deposited films, at their measured densities, this method's mean error, and its root-mean-square error in a change, were: Young's modulus 15% high and 31% (9 cases, and 4 with no value); index 31% high and 76% (10 cases, and 7 with no value); dielectric constant κ 4% low and 23% (13 cases, and 1 with no value). Over amorphous materials of all sorts, they were 1% high and 2% for 50 bond lengths, and 1% high and 13% for 53 coordination numbers. The index did no better than predicting no change. No formation energy or thermal conductivity was compared.", "properties": {"Young's modulus": {"bar": "missed, with an error in a change of 31%, against a bar of 22% and 143% for predicting no change", "least_change_taken_as_resolved": "37%"}, "dielectric constant κ": {"bar": "missed, with an error in a change of 23%, against a bar of 15% and 40% for predicting no change", "least_change_taken_as_resolved": "27%"}, "mean bond length": {"bar": "missed, with an error in a change of 2.7% among films, against a bar of 2% and 22% for predicting no change", "least_change_taken_as_resolved": "4%"}, "mean coordination number": {"bar": "missed, with an error in a change of 13% (15% among films), against a bar of 10% and 69% for predicting no change", "least_change_taken_as_resolved": "17%"}}, "failed": {"refractive index": "an error in a change of 76%, against a bar of 3.5% and 18% for predicting no change"}}, "atoms_in_the_cell": {"H": 6, "Si": 96}, "density_g_per_cm3": 2.303, "youngs_modulus_gpa": 120.548, "mean_coordination": 4.0, "mean_bond_length_angstrom": 2.351, "formation_energy_ev_per_atom": 0.239, "pressure_gpa": 0.877, "bulk_modulus_gpa": 78.327, "shear_modulus_gpa": 48.472, "failures": [], "structure_from_the_learned_potential": {"cubic_cell_side_angstrom": 12.49, "positions_angstrom": {"H": [[12.409, 8.737, 7.688], [1.319, 10.759, 6.576], [12.207, 0.702, 7.335], [3.425, 9.371, 8.587], [4.189, 1.54, 7.994], [9.1, 1.697, 0.859]], "Si": [[7.115, 9.366, 8.078], [2.818, 10.639, 9.106], [4.211, 8.118, 6.155], [5.463, 9.976, 12.28], [1.442, 3.181, 7.281], [0.348, 0.708, 4.287], [9.071, 1.175, 10.376], [0.955, 11.062, 1.215], [7.416, 2.56, 11.209], [7.805, 11.101, 2.195], [11.761, 7.204, 2.299], [10.643, 3.43, 3.016], [10.363, 5.679, 3.429], [4.504, 11.34, 10.524], [7.174, 2.038, 3.908], [3.238, 7.976, 2.827], [0.377, 7.528, 5.491], [9.714, 5.154, 10.078], [11.719, 5.858, 9.121], [3.829, 3.473, 2.656], [5.462, 2.683, 5.319], [6.098, 2.976, 2.047], [1.023, 11.001, 3.586], [2.513, 11.595, 6.956], [9.824, 9.913, 10.146], [10.051, 11.274, 2.672], [4.871, 6.941, 4.232], [11.154, 12.246, 7.814], [5.538, 2.031, 7.562], [3.251, 10.303, 3.658], [10.496, 9.016, 3.348], [7.059, 5.87, 6.92], [9.121, 7.05, 6.619], [4.059, 12.348, 2.818], [4.409, 6.944, 9.622], [12.047, 5.705, 0.308], [10.271, 9.408, 12.34], [1.854, 5.668, 0.009], [9.416, 2.293, 4.671], [3.579, 1.671, 4.287], [5.002, 4.714, 10.197], [5.723, 7.561, 7.802], [1.555, 3.012, 9.707], [6.34, 11.478, 5.577], [8.855, 8.151, 8.928], [5.069, 7.74, 11.73], [1.892, 1.223, 5.96], [11.174, 11.463, 0.665], [10.538, 0.202, 4.505], [10.824, 3.947, 11.785], [10.436, 10.958, 6.075], [8.56, 7.976, 0.51], [2.265, 6.911, 6.67], [11.987, 7.938, 12.481], [9.729, 3.06, 6.948], [3.552, 2.973, 10.905], [7.114, 11.693, 0.111], [6.911, 7.588, 3.408], [8.197, 11.544, 10.591], [1.433, 9.187, 12.425], [2.857, 3.663, 0.531], [8.661, 8.383, 4.715], [12.06, 9.65, 4.923], [4.199, 10.422, 5.777], [5.175, 4.967, 5.533], [1.194, 2.169, 0.938], [6.52, 3.319, 9.21], [8.298, 4.405, 8.256], [2.817, 4.739, 6.086], [8.162, 10.137, 6.095], [6.988, 0.268, 7.451], [8.324, 6.849, 10.873], [0.423, 2.77, 3.075], [2.205, 6.877, 8.955], [6.414, 5.772, 11.731], [11.779, 4.31, 7.182], [1.274, 6.818, 3.442], [1.204, 5.234, 10.222], [8.394, 6.251, 2.212], [0.201, 8.07, 8.999], [6.424, 11.291, 9.169], [2.592, 0.281, 0.925], [6.763, 9.106, 1.637], [2.015, 4.54, 3.818], [4.103, 0.835, 11.655], [6.102, 1.35, 0.225], [11.046, 6.028, 5.72], [3.096, 7.64, 0.482], [7.487, 4.469, 0.931], [11.065, 0.477, 11.35], [11.64, 11.314, 9.845], [9.231, 1.07, 8.058], [9.457, 3.144, 0.999], [12.475, 2.3, 11.401], [0.93, 9.903, 10.247], [6.372, 12.386, 3.447]]}}, "structure_relaxed_by_dft": {"cubic_cell_side_angstrom": 12.49, "positions_angstrom": {"H": [[12.348, 8.731, 7.683], [1.307, 10.719, 6.606], [12.207, 0.802, 7.409], [3.417, 9.328, 8.61], [4.119, 1.533, 7.973], [9.097, 1.77, 0.878]], "Si": [[7.11, 9.367, 8.081], [2.803, 10.604, 9.125], [4.185, 8.113, 6.158], [5.568, 9.952, 12.242], [1.437, 3.169, 7.291], [0.356, 0.707, 4.302], [9.041, 1.186, 10.358], [0.945, 11.058, 1.21], [7.452, 2.614, 11.221], [7.815, 11.108, 2.201], [11.74, 7.292, 2.376], [10.663, 3.457, 2.991], [10.372, 5.712, 3.425], [4.481, 11.311, 10.553], [7.186, 2.03, 3.909], [3.244, 7.984, 2.817], [0.385, 7.535, 5.491], [9.647, 5.104, 10.037], [11.694, 5.854, 9.13], [3.858, 3.45, 2.674], [5.469, 2.663, 5.321], [6.139, 2.966, 2.038], [1.021, 11.005, 3.593], [2.503, 11.565, 6.977], [9.817, 9.894, 10.118], [10.057, 11.291, 2.683], [4.85, 6.943, 4.235], [11.163, 12.307, 7.843], [5.473, 2.042, 7.57], [3.248, 10.295, 3.657], [10.522, 9.071, 3.404], [7.056, 5.867, 6.874], [9.127, 7.052, 6.628], [4.057, 12.334, 2.806], [4.434, 6.929, 9.608], [12.192, 5.711, 12.094], [10.224, 9.402, 12.322], [1.94, 5.667, 0.067], [9.425, 2.308, 4.639], [3.586, 1.644, 4.297], [5.03, 4.707, 10.209], [5.724, 7.555, 7.779], [1.573, 2.953, 9.714], [6.339, 11.478, 5.58], [8.838, 8.11, 8.932], [5.095, 7.735, 11.698], [1.904, 1.202, 5.985], [11.15, 11.45, 0.662], [10.537, 0.22, 4.505], [10.801, 3.869, 11.692], [10.465, 11.005, 6.124], [8.505, 8.001, 0.536], [2.247, 6.895, 6.686], [11.913, 7.898, 0.14], [9.711, 3.053, 6.917], [3.585, 2.951, 10.896], [7.17, 11.688, 0.093], [6.911, 7.641, 3.522], [8.207, 11.541, 10.55], [1.373, 9.155, 12.444], [2.916, 3.645, 0.527], [8.693, 8.432, 4.77], [12.084, 9.683, 4.989], [4.197, 10.414, 5.787], [5.171, 4.96, 5.498], [1.213, 2.177, 0.935], [6.5, 3.267, 9.211], [8.243, 4.368, 8.205], [2.805, 4.732, 6.083], [8.184, 10.184, 6.124], [6.935, 0.285, 7.459], [8.307, 6.827, 10.895], [0.428, 2.763, 3.074], [2.208, 6.898, 8.978], [6.402, 5.748, 11.781], [11.774, 4.286, 7.179], [1.286, 6.819, 3.436], [1.278, 5.192, 10.206], [8.356, 6.307, 2.308], [0.193, 8.063, 8.983], [6.389, 11.281, 9.164], [2.605, 0.275, 0.908], [6.728, 9.122, 1.721], [2.016, 4.524, 3.809], [4.133, 0.827, 11.644], [6.146, 1.339, 0.204], [11.062, 6.031, 5.73], [3.119, 7.683, 0.459], [7.505, 4.553, 1.009], [11.031, 0.46, 11.352], [11.626, 11.309, 9.849], [9.196, 1.074, 8.056], [9.463, 3.222, 0.984], [12.486, 2.248, 11.396], [0.899, 9.885, 10.264], [6.373, 12.384, 3.445]]}}, "run_times": ["melt and quenches on learned NEPs in LAMMPS, and an anneal on PET-MAD-S 1.6, 6 runs (102 to 108 atoms): 3,976 to 4,289 s each on 4 vCPUs (AMD EPYC).", "r²SCAN+rVV10 relaxation in VASP, 6 runs (102 to 108 atoms): 186 to 433 s each on 16 vCPUs (AMD EPYC, Intel Xeon).", "r²SCAN response to a field in VASP, 2 runs (106 to 107 atoms): 1,450 to 1,461 s each on 16 vCPUs (AMD EPYC).", "r²SCAN+rVV10 force constants in VASP, 2 runs (106 to 107 atoms): 306 to 317 s each on 16 vCPUs (AMD EPYC, Intel Xeon).", "r²SCAN+rVV10 elastic constants in VASP, 6 runs (102 to 108 atoms): 610 to 842 s each on 16 vCPUs (AMD EPYC).", "HSE06 levels in VASP, 4 runs (102 to 107 atoms): 78 to 95 s each on 16 vCPUs (AMD EPYC, Intel Xeon).", "r²SCAN optical spectrum in VASP, 4 runs (102 to 107 atoms): 237 to 364 s each on 16 vCPUs (AMD EPYC).", "r²SCAN response to a field in VASP, with no result, 2 runs: 36 to 45 s each on 16 vCPUs (AMD EPYC)."]}